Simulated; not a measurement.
{"formula": "Pt2Ga2Al", "space_group": "P-3m1", "property": "electric field gradients and quadrupole couplings", "method": {"name": "r²SCAN", "program": "dft", "known_error": "These runs use's own PAW data, which differ from the ground state's."}, "notes": ["The gradients are for atoms at rest. Vzz is the tensor's principal value of largest size. A coupling is the size of eQVzz/h, for the isotope's tabulated quadrupole moment Q (Stone, IAEA, INDC(NDS)-0833, 2021).", "Spin–orbit coupling is left out, which can move the gradients at and beside Pt. In our tests it moved some heavy elements' by next to nothing, and Bi's in Bi₂Se₃ by over half.", "We haven't compared a gradient at Pt with measurement, so the known error doesn't cover it."], "caution": "Some of these results are doubtful; see the notes after them.", "structure": {"cell": {"a": 4.245, "c": 5.178}, "sites": [["Pt", "2d", "1/3", "2/3", 0.1607], ["Ga", "2d", "1/3", "2/3", 0.6443], ["Al", "1a", 0, 0, 0]], "relaxed_in": "r²SCAN", "starting_structure": "a calculated one from the Alexandria database"}, "values": {"sites": {"Pt": {"Vzz_1e21_V_per_m2": -1.12, "asymmetry": 0.0, "Vzz_axis": "along c (towards a neighbouring Ga)"}, "Ga": {"Vzz_1e21_V_per_m2": -7.92, "asymmetry": 0.0, "isotope": "69Ga", "quadrupole_coupling_size_MHz": 32.7, "highest_NQR_line_MHz": 16.4}, "Al": {"Vzz_1e21_V_per_m2": 4.67, "asymmetry": 0.0, "isotope": "27Al", "quadrupole_coupling_size_MHz": 16.6, "highest_NQR_line_MHz": 4.97}}}, "ground_state": {"method": "r²SCAN", "program": "dft", "energy_above_hull_meV_per_atom": 29, "magnetic_order": "none"}, "notes_on_the_results": {"notes": ["At Pt, a coarser mesh of k-points changes the gradient by 20%.", "By Löwdin's projections in the DFT code, Pt's d orbitals hold 9.03 electrons, and dxy + dx²−y² − (dxz + dyz)/2 − dz² is +0.03, with z along the axis of Vzz. These counts move charge from anions to cations, so they compare only between sites with like neighbours, and to about 0.03 electron. A positive imbalance makes Vzz more positive, but uneven p orbitals, which aren't counted, often outweigh it.", "The gradient at Pt is what is left of large parts that cancel.", "At Ga and Al, a coarser mesh of k-points may change the gradient by up to a quarter, or by 0.04 × 10²¹ V/m² where it is small."]}, "run_times": {"this_property": ["r²SCAN single point with electric field gradients (5 atoms, 5,808 k-points): 64 s on 4 vCPUs (Intel Xeon).", "r²SCAN single point with electric field gradients on a coarser k-mesh as a check (5 atoms, 2,304 k-points): 29 s on 4 vCPUs (Intel Xeon).", "r²SCAN single point (5 atoms, 1,152 k-points): 11 s on 4 vCPUs (AMD EPYC).", "Together these used 6.9 vCPU-minutes."]}}